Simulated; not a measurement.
{"subject": "A step of wet etching: the Si–H bond of Si–H at a corner of a ten-atom cage cut from silicon and capped with H, as on a (111) face, attacked in water by HF with H₃O⁺, with 3 further water molecules", "context": "The cluster is a free molecule that stands for one site of silicon, with no lattice to hold it. The etchant is met in acidified HF. Clusters and etchants are crossed systematically, so this needn't be a workable etch, and one step's rate isn't a film's etch rate.", "cluster_smiles": "[SiH2]1[SiH]2[SiH2][SiH]3[SiH2][SiH]1[SiH2][Si:1]([H:2])([SiH2]2)[SiH2]3", "etchant_smiles": "[FH:3].[OH3+]", "numbered_atoms": "1 is the centre, 2 leaves it, and 3 or an atom like it attacks. Protons on N, O, S and halogens are free to move, so the names are of the starting forms.", "total_charge": 1, "method": {"search": "A learned potential (OrbMol-v2), with a correction for the solvent that we fitted to DFT, searched at random for the complexes, intermediates and saddles, with protons passing directly or by way of the other molecules. It kept only paths on which the named etchant breaks the named bond, though a water may bind the centre too, and which leave the cluster's other bonds whole. So an attack by another of the molecules, on another bond or on a capping group may be faster. Most of that search ran on a quicker network that we taught to copy the potential, which then refined the lowest. All structures are closed shells, so no path by way of radicals, or of the solid's own electrons and holes, was searched.", "structures_and_vibrations": "B3LYP-D4 in PySCF, in a C-PCM continuum of water with SMD's radii (but at least 2 Å for metals), then converged the lowest candidates, followed each saddle downhill to both its ends by relaxations in short steps, and gave the vibrations, by differences of its forces. Its basis is def2-SVP on H to F, and def2-TZVP on heavier atoms without the main groups' f functions, with diffuse functions on N, chalcogens and halogens. Every structure, vibration and energy here is from DFT or beyond. ", "energies": "Final energies are single points by PySCF, in the def2-TZVPD basis with density fitting, in SMD's continuum of water at 25 °C, with SMD18's radii for Br and I and at least 2 Å for each metal. Elements past Kr have def2's scalar-relativistic core potentials, and there is no other relativity, no spin–orbit coupling and no counterpoise correction. The second continuum is C-PCM, with 1.2 times the van der Waals radii (1.32 Å for H, and at least 2.4 Å for metals) and no surface tensions. The values in a vacuum are on the same structures. There most ions with two or more negative charges don't bind their last electrons, which only the basis holds in. CCSD(T) is a composite estimate of its basis limit in a vacuum, with ωB97M-V's solvation energy added: Hartree–Fock in quadruple zeta, MP2's correlation extrapolated from triple and quadruple zeta (both by PySCF), and Psi4's DLPNO-CCSD(T) less its local MP2 in triple zeta, with its normal cut-offs, but for a tight one on pairs and looser ones on triples. The bases are jun-cc-pV(n+d)Z for H, B to F and Al to Cl, cc-pwCVnZ for the d block, and aug-cc-pwCVnZ less its highest diffuse shell for the heavier p block, with core potentials from Cu on. The d block's outer cores and the heavier p block's d shells are correlated, and other cores are frozen. On 14 small reactions of ours, the local approximation was 0.014 eV (0.6% of their mean size) from canonical CCSD(T) on average, and at most 0.04 eV (3%), and bound every complex a little too weakly.", "charges_and_bond_orders": "Charges, Wiberg's bond orders (both in intrinsic atomic orbitals) and frontier levels are ωB97M-V's in SMD. Atoms are numbered by their lines in that point's own structure, and angles are in degrees.", "free_energies": "A free energy adds to each method's energy the zero-point and thermal terms of a rigid rotor and harmonic oscillator, with Grimme's free-rotor entropy for soft modes, at 1 mol/L. Each state is the lowest arrangement that was found for it, with no symmetry number or entropy of conformers, so values are for one bond. Changes of conformer and of hydrogen bonds, the moves of protons away from an intermediate's centre or within the reactants' and products' complexes, and a metal's uptake of water are all taken to be fast.", "barriers_and_rates": "The barrier is the largest rise in free energy along the path, from the separate reactants, their complex, or any intermediate that is reached before that rise's top. B3LYP-D4, with estimated thermal terms, judges which minima off the path are so reached. But where such a minimum seemed deep enough to raise the barrier, and its way in lay within about 30 kJ/mol of that top, ωB97M-V at 25 °C settles it for all methods. Every method's barrier is along the path that is lowest by ωB97M-V, which needn't be its own lowest. Rates are Eyring's, with no tunnelling or recrossing. The continuum is that of pure water at 25 °C at every temperature, which is a rough stand-in for a hot or concentrated bath, and its own entropy is counted in the energy. Bringing molecules together costs a gas's entropy here, so a barrier from the separate reactants probably grows too fast with temperature, by roughly 15 kJ/mol in 100 K, and these rates give no reliable activation energy."}, "known_errors": "These calculations missed their check against measurements, in every method. On 31 measured rates of molecules in water, ωB97M-V's barriers are 13 kJ/mol (17%) off on average, which is over a hundredfold in rate. It orders 49 of 53 clearly different pairs of molecules' rates rightly, but its differences are about as far off as the measured ones are large. Against 19 etch rates of Si, Ge and their compounds, each taken as one site's barrier, it's 27 kJ/mol (30%) off, and orders only 16 of 21 clear pairs rightly, so it doesn't predict selectivities. Its 22 activation energies are 30 kJ/mol (51%) too low on average. No molecule tested an oxidation, fluoride's attack on Si, or any bond of Si or Ge but Si–O, and nothing tested HfO₂, ZrO₂, a low-k film or any III–V compound but AlN. For Si–Si and Si–H bonds, ωB97M-V's barriers are 4 kJ/mol (5%) off on average against five etch rates of silicon, in baths with no oxidant. In our own tests, three new searches in place of the one, with an earlier and less thorough way of following them up, moved 102 barriers by 4 kJ/mol (6%) on average, 13 of them by over 10, and by at most 26. Converging and vibrating the structures again in a triple-zeta basis on every atom moved 21 smaller cases' barriers by 1.2 kJ/mol (1.4%) on average, and by at most 4. The forces leave out the grid's response. Adding it, on a finer grid, moved 34 structures' free energies by 0.3 kJ/mol on average (0.4% of a typical barrier), and by at most 3.", "separate_reactants": {"about": "The zero of every level is the cluster alone at 1 mol/L, and the etchant together with its waters at 1 mol/L, each in the continuum. That leaves out the coming together of HF and H₃O⁺ from a dilute bath, whose free energy is +21 kJ/mol by ωB97M-V at 1 mol/L, from three waters round each.", "cluster": {"centre": "Si8", "centre's_charge": 0.03, "centre's_neighbours": [{"atoms": "Si8–H22", "group": "H, which leaves", "length_ang": 1.492, "bond_order": 0.96, "charge": -0.08}, {"atoms": "Si8–Si7", "group": "SiH₂(Si)", "length_ang": 2.347, "bond_order": 0.99, "charge": 0.24, "angle_from_the_leaving_atom": 110}, {"atoms": "Si8–Si9", "group": "SiH₂(Si)", "length_ang": 2.347, "bond_order": 0.99, "charge": 0.24, "angle_from_the_leaving_atom": 110}, {"atoms": "Si8–Si10", "group": "SiH₂(Si)", "length_ang": 2.347, "bond_order": 0.99, "charge": 0.24, "angle_from_the_leaving_atom": 110}], "highest_filled_eV": -9.508, "lowest_empty_eV": 0.382}, "etchant_with_its_waters": {"molecules": "HF + H₃O⁺ + 3 H₂O", "highest_filled_eV": -12.274, "imaginary_modes_counted_as_real_per_cm": ["30i"]}}, "mechanism": "direct: no adduct of the new group was found to lie on the path", "lowest_path_found": [{"point": "the reactants' complex", "molecules": "Si₁₀H₁₆ + HF + H₃O⁺ + 3 H₂O", "free_energy_at_25_C_kJ_per_mol": {"ωB97M-V": 32.0, "PBE0-D3(BJ)": 27.9, "r²SCAN-D4": 33.4, "LC-ωPBE-D3(BJ)": 29.3, "ωB97M-V in C-PCM": 41.9}, "energy_without_thermal_terms_by_ωB97M-V_kJ_per_mol": -23.3, "centre": "Si8", "centre's_charge": 0.03, "centre's_neighbours": [{"atoms": "Si8–H9", "group": "H, which leaves", "length_ang": 1.492, "bond_order": 0.96, "charge": -0.08}, {"atoms": "Si8–Si7", "group": "SiH₂(Si)", "length_ang": 2.347, "bond_order": 0.99, "charge": 0.24, "angle_from_the_leaving_atom": 110}, {"atoms": "Si8–Si10", "group": "SiH₂(Si)", "length_ang": 2.345, "bond_order": 0.99, "charge": 0.23, "angle_from_the_leaving_atom": 110}, {"atoms": "Si8–Si11", "group": "SiH₂(Si)", "length_ang": 2.347, "bond_order": 0.99, "charge": 0.24, "angle_from_the_leaving_atom": 110}]}, {"point": "saddle 1", "what": "Between the two ends of its descents, Si8–F12 forms, Si8–H9 breaks and H32 moves from F12 to H9.", "unstable_mode_per_cm": "937i", "that_mode_mostly_changes": ["H9–H32"], "free_energy_at_25_C_kJ_per_mol": {"ωB97M-V": 143.0, "PBE0-D3(BJ)": 136.9, "r²SCAN-D4": 129.7, "LC-ωPBE-D3(BJ)": 152.0, "ωB97M-V in C-PCM": 160.1}, "energy_without_thermal_terms_by_ωB97M-V_kJ_per_mol": 89.3, "centre": "Si8", "centre's_charge": 0.51, "centre's_neighbours": [{"atoms": "Si8–H9", "group": "H, which leaves", "length_ang": 1.69, "bond_order": 0.43, "charge": -0.26}, {"atoms": "Si8–Si7", "group": "SiH₂(Si)", "length_ang": 2.362, "bond_order": 0.94, "charge": 0.21, "angle_from_the_leaving_atom": 85}, {"atoms": "Si8–Si10", "group": "SiH₂(Si)", "length_ang": 2.354, "bond_order": 0.95, "charge": 0.19, "angle_from_the_leaving_atom": 90}, {"atoms": "Si8–Si11", "group": "SiH₂(Si)", "length_ang": 2.425, "bond_order": 0.83, "charge": 0.13, "angle_from_the_leaving_atom": 164}, {"atoms": "Si8–F12", "group": "F", "length_ang": 1.738, "bond_order": 0.45, "charge": -0.59, "hydrogen_bonds_accepted": 1, "angle_from_the_leaving_atom": 80}], "other_changing_bonds": [{"atoms": "H9–H32", "length_ang": 1.048, "bond_order": 0.32}, {"atoms": "F12–H32", "length_ang": 2.543, "bond_order": 0}]}, {"point": "the products' complex", "molecules": "Si₁₀H₁₅F + H₃O⁺ + H₂ + 3 H₂O", "free_energy_at_25_C_kJ_per_mol": {"ωB97M-V": -34.1, "PBE0-D3(BJ)": -21.7, "r²SCAN-D4": -25.0, "LC-ωPBE-D3(BJ)": -27.1, "ωB97M-V in C-PCM": -30.9}, "energy_without_thermal_terms_by_ωB97M-V_kJ_per_mol": -67.3, "centre": "Si8", "centre's_charge": 0.56, "centre's_neighbours": [{"atoms": "Si8–H9", "group": "H₂, which leaves", "length_ang": 5.531, "bond_order": 0, "charge": -0.0}, {"atoms": "Si8–Si7", "group": "SiH₂(Si)", "length_ang": 2.347, "bond_order": 0.97, "charge": 0.2}, {"atoms": "Si8–Si10", "group": "SiH₂(Si)", "length_ang": 2.349, "bond_order": 0.97, "charge": 0.21}, {"atoms": "Si8–Si11", "group": "SiH₂(Si)", "length_ang": 2.349, "bond_order": 0.97, "charge": 0.22}, {"atoms": "Si8–F12", "group": "F", "length_ang": 1.667, "bond_order": 0.58, "charge": -0.57, "hydrogen_bonds_accepted": 1}], "imaginary_modes_counted_as_real_per_cm": ["38i"]}], "barrier": {"at_25_C_kJ_per_mol": {"ωB97M-V": 143.0, "PBE0-D3(BJ)": 136.9, "r²SCAN-D4": 129.7, "LC-ωPBE-D3(BJ)": 152.0, "ωB97M-V in C-PCM": 160.1}, "range_over_the_methods_kJ_per_mol": 30.4, "that_range_as_percent_of_ωB97M-V's_barrier": 21, "by_ωB97M-V_it_runs": "from the separate reactants to saddle 1", "its_parts_by_ωB97M-V_kJ_per_mol": {"energy_in_a_vacuum": 111.4, "the_continuum": -22.1, "zero_point_energy": 0.9, "thermal_enthalpy": 3.2, "minus_T_times_entropy": 49.7}, "the_same_rise_by_the_structures'_B3LYP-D4_kJ_per_mol": 160.8}, "rates": [{"celsius": 25, "barrier_by_ωB97M-V_kJ_per_mol": 143.0, "log10_of_the_rate_per_second_with_1_mol_per_L_of_etchant_with_its_parts_together": {"ωB97M-V": -12.3, "PBE0-D3(BJ)": -11.2, "r²SCAN-D4": -9.9, "LC-ωPBE-D3(BJ)": -13.8, "ωB97M-V in C-PCM": -15.3}}, {"celsius": 80, "barrier_by_ωB97M-V_kJ_per_mol": 152.9, "log10_of_the_rate_per_second_with_1_mol_per_L_of_etchant_with_its_parts_together": {"ωB97M-V": -9.7, "PBE0-D3(BJ)": -8.8, "r²SCAN-D4": -7.8, "LC-ωPBE-D3(BJ)": -11.1, "ωB97M-V in C-PCM": -12.3}}], "net_reaction": {"about": "That bond's reaction with the neutral reagent, between separate molecules in the continuum with no explicit water, each at 1 mol/L but for water, which is pure. Against eight measured equilibria, ωB97M-V's net reactions are 28 kJ/mol (109%) too favourable for the four in which HF replaces a borate's OH, and 6 (47%) off on average for the rest. Against the NBS tables (Wagman et al., J. Phys. Chem. Ref. Data 11, Suppl. 2, 1982), ωB97M-V in SMD hydrates a lone HF 14 kJ/mol (43%) too weakly, and a water 4 kJ/mol (16%) too strongly, which by itself makes the side with HF too high.", "smiles": "F + [SiH2]1[SiH]2[SiH2][SiH]3[SiH2][SiH]1[SiH2][SiH]([SiH2]2)[SiH2]3 >> F[Si]12[SiH2][SiH]3[SiH2][SiH]([SiH2][SiH]([SiH2]3)[SiH2]1)[SiH2]2 + [H][H]", "free_energy_at_25_C_kJ_per_mol": {"ωB97M-V": -69.2, "PBE0-D3(BJ)": -60.0, "r²SCAN-D4": -75.1, "LC-ωPBE-D3(BJ)": -63.1, "CCSD(T)": -64.7, "ωB97M-V in C-PCM": -73.7}, "energy_without_thermal_terms_by_ωB97M-V_kJ_per_mol": -64.9}, "other_saddles_or_held_points": {"about": "These are the structures' own B3LYP-D4 energies, with no thermal terms, above the reactants' complex. None is on the paths above.", "list": [{"between": ["the reactants' complex", "an adduct"], "is_a_saddle": true, "energy_kJ_per_mol": 102.4, "changing_bonds_ang": ["Si–F 1.78", "F–H 2.79"]}]}, "starts_in_the_search": 8350, "series": ["Si–H on cages cut from silicon, in which what changes is the site", "Si–H at a corner of a ten-atom cage cut from silicon and capped with H, as on a (111) face with each etchant"], "structures_ang": {"the separate cluster": ["Si 2.608 -0.470 -0.555", "Si 1.339 -1.629 1.045", "Si -0.480 -2.666 -0.016", "Si -1.821 -1.046 -1.058", "Si -0.543 0.114 -2.649", "Si 1.279 1.159 -1.601", "Si 0.479 2.664 0.014", "Si -0.793 1.516 1.619", "Si 0.545 -0.113 2.651", "Si -2.605 0.468 0.556", "H 3.126 -1.426 -1.574", "H 3.776 0.179 0.103", "H 2.189 -2.660 1.708", "H -1.287 -3.418 0.986", "H 0.016 -3.638 -1.030", "H -2.979 -1.706 -1.727", "H -0.052 -0.833 -3.688", "H -1.392 1.138 -3.322", "H 2.089 1.896 -2.615", "H -0.364 3.701 -0.643", "H 1.624 3.352 0.674", "H -1.299 2.478 2.642", "H -0.253 -0.840 3.678", "H 1.694 0.539 3.339", "H -3.433 -0.253 1.562", "H -3.466 1.494 -0.097"], "the reactants' complex": ["Si -1.968 2.286 -2.296", "Si -0.262 0.725 -1.893", "Si 1.603 1.854 -1.023", "Si 1.038 2.893 1.004", "Si -0.679 4.445 0.606", "Si -2.555 3.350 -0.286", "Si -3.306 1.751 1.262", "Si -1.609 0.181 1.667", "H -2.083 -0.841 2.646", "Si -1.024 -0.868 -0.348", "Si 0.293 1.260 2.519", "F 0.063 -4.712 -1.307", "O 0.233 -4.516 1.049", "O 3.036 -2.053 -0.876", "O 2.116 -2.656 1.599", "O 1.562 -3.052 -2.544", "H -1.508 3.299 -3.287", "H -3.159 1.597 -2.866", "H 0.120 0.036 -3.162", "H 2.721 0.894 -0.795", "H 2.082 2.869 -2.002", "H 2.233 3.591 1.561", "H -0.199 5.487 -0.344", "H -1.052 5.123 1.879", "H -3.637 4.343 -0.544", "H -4.512 1.057 0.729", "H -3.690 2.425 2.533", "H 0.046 -1.863 -0.096", "H -2.201 -1.586 -0.912", "H 1.372 0.254 2.737", "H -0.013 1.888 3.834", "H 0.939 -3.691 -2.076", "H 0.903 -3.817 1.284", "H 0.128 -4.611 -0.241", "H -0.611 -4.215 1.425", "H 3.061 -1.084 -0.956", "H 2.705 -2.243 0.043", "H 2.817 -2.992 2.182", "H 1.765 -1.869 2.050", "H 1.015 -2.371 -2.976", "H 2.214 -2.565 -1.780"], "saddle 1": ["Si -2.362 2.885 1.207", "Si -0.305 2.018 1.932", "Si 1.454 3.145 0.868", "Si 1.247 2.851 -1.448", "Si -0.764 3.839 -2.133", "Si -2.535 2.680 -1.125", "Si -2.464 0.401 -1.707", "Si -0.571 -0.732 -0.861", "H -1.678 -1.938 -0.441", "Si -0.213 -0.273 1.419", "Si 1.187 0.551 -1.931", "F 0.208 -2.116 -1.567", "O 2.094 -3.345 -0.198", "O 3.737 -1.578 0.567", "O 0.657 -4.139 1.823", "O -1.638 -3.947 0.511", "H -3.475 2.142 1.863", "H -2.483 4.316 1.604", "H -0.192 2.187 3.412", "H 2.754 2.589 1.343", "H 1.428 4.591 1.227", "H 2.393 3.517 -2.138", "H -0.810 5.279 -1.749", "H -0.896 3.764 -3.615", "H -3.839 3.254 -1.573", "H -2.470 0.300 -3.197", "H -3.723 -0.242 -1.232", "H 1.128 -0.789 1.823", "H -1.212 -0.994 2.261", "H 2.544 0.019 -1.589", "H 1.088 0.430 -3.419", "H -1.638 -2.886 0.004", "H 2.768 -2.610 0.112", "H 1.424 -2.911 -0.790", "H 1.588 -3.672 0.618", "H 3.831 -0.913 -0.136", "H 3.345 -1.094 1.313", "H 0.724 -3.553 2.597", "H 0.857 -5.033 2.150", "H -0.798 -4.027 1.061", "H -2.389 -3.965 1.133"], "the products' complex": ["Si 1.967 -1.955 -1.022", "Si 3.026 -0.501 0.487", "Si 4.210 1.150 -0.689", "Si 2.733 2.366 -2.052", "Si 1.699 0.903 -3.571", "Si 0.503 -0.745 -2.401", "Si -1.141 0.303 -1.090", "Si -0.062 1.721 0.439", "H -1.900 -3.178 -1.355", "Si 1.403 0.530 1.836", "Si 1.103 3.404 -0.713", "F -1.224 2.432 1.401", "O -2.229 0.907 3.559", "O -3.092 -1.278 2.530", "O -4.736 -0.733 0.617", "O -1.178 -2.781 1.676", "H 1.215 -2.998 -0.272", "H 2.992 -2.634 -1.862", "H 3.958 -1.269 1.362", "H 5.254 0.510 -1.536", "H 4.885 2.065 0.271", "H 3.482 3.420 -2.795", "H 0.774 1.661 -4.458", "H 2.738 0.260 -4.422", "H -0.166 -1.665 -3.366", "H -2.047 1.112 -1.950", "H -1.955 -0.703 -0.361", "H 2.039 1.467 2.801", "H 0.643 -0.492 2.606", "H 0.155 4.182 -1.556", "H 1.744 4.330 0.261", "H -0.301 -2.415 1.877", "H -1.701 -3.900 -1.216", "H -1.980 1.566 2.883", "H -2.912 1.335 4.099", "H -2.739 -0.395 2.915", "H -3.729 -1.073 1.759", "H -5.557 -1.249 0.680", "H -2.313 -1.839 2.176", "H -4.365 -0.956 -0.253", "H -1.196 -2.868 0.708"]}, "run_times": ["search by a learned potential (OrbMol-v2) plus a model of solvation (41 atoms): 1,068 s on 32 vCPUs (AMD EPYC).", "convergence of saddles, with the descents to their ends, by B3LYP-D4 in C-PCM water, in PySCF, 3 runs (41 atoms): 2,423 to 7,655 s each on 32 vCPUs (AMD EPYC).", "relaxation of the lowest candidates by B3LYP-D4 in C-PCM water, in PySCF, 3 runs (41 atoms): 543 to 2,286 s each on 32 vCPUs (AMD EPYC, Intel Xeon).", "vibrations by B3LYP-D4 in C-PCM water, in PySCF, 10 runs (26 to 41 atoms): 543 to 4,862 s each on 32 vCPUs (AMD EPYC).", "def2-TZVPD single points in PySCF, in four functionals in SMD water, and in ωB97M-V also in C-PCM and a vacuum, 4 runs (41 atoms): 999 to 1,691 s each on 16 vCPUs (AMD EPYC, Intel Xeon).", "search by a learned potential (OrbMol-v2) plus a model of solvation, 3 runs (15 to 26 atoms): 37 to 392 s each on 16 vCPUs (AMD EPYC).", "relaxation of the lowest candidates by B3LYP-D4 in C-PCM water, in PySCF, 2 runs (26 atoms): 52 to 123 s each on 16 vCPUs (AMD EPYC).", "relaxation of the lowest candidates by B3LYP-D4 in C-PCM water, in PySCF, 3 runs (2 to 15 atoms): 12 to 165 s each on 4 vCPUs (AMD EPYC, Intel Xeon).", "vibrations by B3LYP-D4 in C-PCM water, in PySCF, 3 runs (2 to 15 atoms): 4 to 311 s each on 4 vCPUs (AMD EPYC).", "search by a learned potential (OrbMol-v2) plus a model of solvation, 2 runs (2 atoms): 11 to 13 s each on 4 vCPUs (AMD EPYC).", "def2-TZVPD single points in PySCF, in four functionals in SMD water, and in ωB97M-V also in C-PCM and a vacuum, 4 runs (2 to 26 atoms): 5 to 874 s each on 4 vCPUs (AMD EPYC).", "def2-TZVPD single points in PySCF, in four functionals in SMD water, and in ωB97M-V also in C-PCM and a vacuum (26 atoms): 487 s on 8 vCPUs (Intel Xeon)."]}